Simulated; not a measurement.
{"formula": "Pu2Br4F", "space_group": "R-3m", "property": "Bader charges", "method": {"name": "r²SCAN+U (U = 1 eV on Pu), with Bader's analysis of the density", "program": "our DFT code", "known_error": "In our tests on over 100 crystals, our DFT code's and VASP's mean charges of an element differed by 0.01 e in the median, and by about 0.3 e at most, in perchlorates, where our DFT code's match a calculation with all the electrons."}, "notes": ["A Bader charge is not an oxidation state: in a salt it's usually smaller, and in an alloy it also counts how the atoms share the space.", "Our own script averages the atoms' charges, and gives any maximum of the density on a bond between two like atoms of a non-metal or metalloid to those atoms.", "Electrons between the atoms, as in an electride, count as an atom's unless the density has a maximum there.", "The values leave out spin–orbit coupling.", "The remaining notes are on the crystal's structure and ground state.", "The ground state's moments on plutonium are the spins alone, without the orbital moments that spin–orbit coupling brings. The real moments on plutonium, and their order, may be quite different, and in many such metals they vanish.", "r²SCAN+U can choose the wrong magnetic order, or give one to a crystal that really has none."], "caution": "The crystal's structure or ground state is in some doubt; see the notes after the results.", "values": {"mean_charges_e": {"Pu": 1.85, "Br": -0.73, "F": -0.79}, "mean_basin_volumes_Å3": {"Pu": 22.9, "Br": 35.4, "F": 14.7}}, "structure": {"cell": {"a": 5.151, "c": 26.59}, "sites": [["Pu", "6c", 0, 0, 0.085], ["Br", "6c", 0, 0, 0.2052], ["Br", "6c", 0, 0, 0.386], ["F", "3a", 0, 0, 0]], "relaxed_in": "r²SCAN+U (U = 1 eV on Pu)", "starting_structure": "a calculated one from the Alexandria database"}, "ground_state": {"method": "r²SCAN+U", "program": "our DFT code", "energy_above_hull_meV_per_atom": 23, "magnetic_order": "ferromagnetic", "kind_of_order_is_decided_in_this_method": false}, "notes_on_the_results": {"notes": ["The remaining notes are on the crystal's structure and ground state.", "The magnetic order is undecided, since the lowest states are too close to rank with confidence.", "The crystal comes out as a metal with its U, which suits insulators: a U favours moments, and an order of charges or orbitals that would open a gap can be missed."]}, "run_times": {"this_property": ["Our DFT code, r²SCAN+U single point with Bader charges (7 atoms, 512 k-points, spin-polarised): 2.7 min on 4 vCPUs (Intel Xeon)."]}}